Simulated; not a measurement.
{"formula": "K2MnZr3S8", "space_group": "R3m", "property": "electric field gradients and quadrupole couplings", "method": {"name": "r²SCAN+rVV10", "program": "dft", "known_error": "In our tests on 74 crystals, none a known magnet or with a U, 83 quadrupole couplings lay typically 10% from the measured ones, but small ones can be far off, and in four salts with nearly degenerate d orbitals Fe's Mössbauer splittings were mostly 1.6 to 3 times too large."}, "notes": ["The gradients are for atoms at rest. Vzz is the tensor's principal value of largest size. A coupling is the size of eQVzz/h, for the isotope's tabulated quadrupole moment Q (Stone, IAEA, INDC(NDS)-0833, 2021). A site's number counts its element's sites in the structure's order.", "The remaining notes are on the crystal's structure and ground state.", "Without a U, the gap in r²SCAN+rVV10 of a compound with moments on an open d shell can be several times too narrow.", "r²SCAN+rVV10 can choose the wrong magnetic order, or give one to a crystal that really has none."], "caution": "Some of these results are doubtful; see the notes after them.", "values": {"sites": {"K1": {"Vzz_1e21_V_per_m2": -2.15, "asymmetry": 0.0, "isotope": "39K", "quadrupole_coupling_size_MHz": 3.13, "highest_NQR_line_MHz": 1.57}, "K2": {"Vzz_1e21_V_per_m2": -3.54, "asymmetry": 0.0, "isotope": "39K", "quadrupole_coupling_size_MHz": 5.16, "highest_NQR_line_MHz": 2.58}, "Mn": {"Vzz_1e21_V_per_m2": 0.76, "asymmetry": 0.02, "Vzz_axis": "along c", "isotope": "55Mn", "quadrupole_coupling_size_MHz": 6.07, "highest_NQR_line_MHz": 1.82}, "Zr": {"Vzz_1e21_V_per_m2": 2.28, "asymmetry": 0.06, "isotope": "91Zr", "quadrupole_coupling_size_MHz": 9.7, "highest_NQR_line_MHz": 2.91}, "S1": {"Vzz_1e21_V_per_m2": -1.36, "asymmetry": 0.0, "isotope": "33S", "quadrupole_coupling_size_MHz": 2.29, "highest_NQR_line_MHz": 1.14}, "S2": {"Vzz_1e21_V_per_m2": -0.38, "asymmetry": 0.02, "isotope": "33S", "quadrupole_coupling_size_MHz": 0.639, "highest_NQR_line_MHz": 0.32}, "S3": {"Vzz_1e21_V_per_m2": 0.98, "asymmetry": 0.8, "isotope": "33S", "quadrupole_coupling_size_MHz": 1.65, "highest_NQR_line_MHz": 0.909}, "S4": {"Vzz_1e21_V_per_m2": 0.3, "asymmetry": 0.03, "isotope": "33S", "quadrupole_coupling_size_MHz": 0.512, "highest_NQR_line_MHz": 0.256}}}, "structure": {"cell": {"a": 7.421, "c": 23.471}, "sites": [["K", "3a", 0, 0, 0], ["K", "3a", 0, 0, 0.3486], ["Mn", "3a", 0, 0, 0.5045], ["Zr", "9b", 0.1642, 0.8358, 0.8321], ["S", "3a", 0, 0, 0.2243], ["S", "3a", 0, 0, 0.769], ["S", "9b", 0.165, 0.835, 0.1055], ["S", "9b", 0.1698, 0.8302, 0.5608]], "relaxed_in": "r²SCAN+rVV10", "starting_structure": "a calculated one from the Alexandria database"}, "ground_state": {"method": "r²SCAN+rVV10", "program": "dft", "energy_above_hull_meV_per_atom": 21, "magnetic_order": "antiferromagnetic"}, "notes_on_the_results": {"notes": ["By Löwdin's projections, Mn's d orbitals hold 5.34 electrons, and dxy + dx²−y² − (dxz + dyz)/2 − dz² is +0.04, with z along the axis of Vzz. These counts move charge from anions to cations, so they compare only between sites with like neighbours, and to about 0.03 electron. A positive imbalance makes Vzz more positive, but uneven p orbitals, which aren't counted, often outweigh it.", "The gradients are those of the magnetic state, whose order, uneven filling of the orbitals or slight distortion can give a site a gradient or an asymmetry that the structure's symmetry forbids. Where it makes a site's atoms differ, the largest is given. Vzz runs from +0.29 to +0.30 at S4. An NQR line leaves out the hyperfine field of that order, which would split it.", "Where the asymmetry is near 1, Vzz's sign and axis say little."]}, "run_times": {"this_property": ["r²SCAN+rVV10 single point with electric field gradients (28 atoms, 64 k-points, spin-polarised): 58 s on 16 vCPUs (AMD EPYC).", "r²SCAN+rVV10 single point (28 atoms, 64 k-points, spin-polarised): 96 s on 16 vCPUs (AMD EPYC).", "Together these used 41 vCPU-minutes."]}}